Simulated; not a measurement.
{"formula": "FrLa3F10", "space_group": "Fm-3m", "property": "refractive index and optical absorption", "method": {"name": "r²SCAN by independent particles, moved to HSE06's gap, without excitons, local fields, phonons or spin–orbit coupling", "program": "dft", "known_error": "In our tests on 54 crystals with direct gaps over 1.2 eV, it missed the refractive index measured below the gap by 3% on average, while Abbe numbers were about a quarter too high, and absorption near the edge was often only half the measured."}, "notes": ["r²SCAN misplaces the f levels of La, so the transitions from or to them are unreliable.", "The onsets rest on HSE06's gap, which is too narrow in such halides, and leave out excitons, which lower a real edge and so take back part of that error. In our tests on five, that gap lay from 1.5 eV under the measured edge of absorption to 0.3 above it.", "The remaining notes are on the crystal's structure and ground state.", "Nearly all the compounds of Fr from which the hull is built are copies of like elements' compounds, so a missing competing phase is likelier than usual.", "The gap of a halide in r²SCAN is typically 25 to 35% too narrow, by our tests.", "With spin–orbit coupling a gap in r²SCAN is usually too narrow, so it needn't be nearer the real one than the gap without."], "caution": "Some of these results are doubtful; see the notes after them.", "values": {"refractive_index_at_long_wavelengths": 1.56, "electronic_permittivity": 2.43, "refractive_index_at_589_nm": 1.57, "abbe_number": 90, "onset_of_direct_absorption_at_1_per_μm_eV": 9.02, "onset_above_band_gap_eV": 0.11, "onset_of_direct_absorption_at_10_per_μm_eV": 9.28, "direct_absorption_at_589_nm_per_μm": 0, "efficiency_of_an_ideal_solar_cell_0.5_μm_thick_by_direct_absorption_percent": 0.0}, "structure": {"cell": {"a": 12.439}, "sites": [["Fr", "8c", 0.25, 0.25, 0.25], ["La", "24e", 0.2602, 0, 0], ["F", "32f", 0.3912, 0.3912, 0.3912], ["F", "48h", 0, 0.1648, 0.1648]], "relaxed_in": "r²SCAN", "starting_structure": "a guess, made by putting other elements into another crystal's structure, with its cell estimated from like compounds, by learned potentials and a fit to DFT's volumes"}, "ground_state": {"method": "r²SCAN", "program": "dft", "energy_above_hull_meV_per_atom": 8, "magnetic_order": "none"}, "notes_on_the_results": {"notes": ["Every transition is moved up by 1.80 eV, which makes the least direct gap 8.94 eV, as in HSE06. The band gap in HSE06 is 8.91 eV, and without phonons nothing is absorbed between the two.", "The transition across r²SCAN's least direct gap, at Γ, is forbidden or nearly so: its Kane energy 2|p|²/m is under 0.01 eV. The first transition at that point whose mean Kane energy is 1 eV or more lies 0.76 eV higher.", "Up to 16 eV, the mean ε₂, smoothed by 0.1 eV, has peaks of 1.5 at 9.7 eV, 4.2 at 12.2 eV, 3.8 at 13.5 eV and 3.2 at 14.6 eV.", "Spin–orbit coupling, which is left out, narrows the least direct gap by 0.45 eV, and may move the onsets by as much."]}, "run_times": {"this_property": ["HSE06 single point with band energies (28 atoms, 2×2×2 k-mesh, bands at 1 k-point): 24 s on 32 vCPUs (Intel Xeon).", "r²SCAN single point with independent-particle optics, 2 runs (28 atoms, 4×4×4 k-mesh): 74 s (1 k-point for the optics, 142 empty bands) and 12 min (183 empty bands, k·p interpolation between the k-points) on 4 vCPUs (Intel Xeon).", "Together these used 68 vCPU-minutes."]}}